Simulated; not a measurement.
{"material": "NbPd₃ on GaN(0001)", "family": "contacts to nitride semiconductors", "design": {"semiconductor": "GaN", "face": "(0001)", "contact": "NbPd3"}, "name": "NbPd₃ on GaN(0001)", "semiconductor": "GaN", "semiconductor_face": "(0001)", "contact": "NbPd3", "contact_structure": "relaxed from COD 1538101", "contact_space_group": "I4/mmm", "spin": "none, so any magnetic order is left out", "terminating_element": null, "segregated_element": null, "method": "Periodic cells of alternating semiconductor and contact, each with two interfaces and its own orientation of the contact, which takes the strain. The learned potential PET-MAD chose each cell's endings and arrangement. Our DFT code then relaxed all but the semiconductor's middle in r²SCAN (PAW, 480 eV). A barrier joins r²SCAN's Fermi level to the bulk's HSE06 band edges through the electrostatic potential in that middle, with spin–orbit coupling in the valence edge. It is the named face's, and the interface energy is the mean of that face's and the opposite one's. The interface energy is against the bulk semiconductor and the strained contact, whose strain energy is the learned potential's, at the chemical potentials given, which are in the middle of any range that is left free, and against the pure element for any added atoms. That with no reservoir has each cell at the potentials that favour it least, of those that the two crystals allow. A relaxation has settled once its forces are under 0.12 eV/Å and the next step promises under 0.03 eV, or once they are under 0.35 eV/Å and two steps have gained under 0.03 eV.", "check_against_measurements": {"summary": "This method failed its comparison with measurements on such contacts. Against published electron barriers of 13 contacts on GaN and AlN, it was 1.16 eV off (root mean square), though studies of n-type and p-type layers differ by more than that among themselves. Within one study, the difference between two contacts was 1.00 eV off, which is worse than the 0.42 eV of predicting none. AlGaN₂, BN, most compounds and interface energies are unchecked. That comparison came before the search was made to favour stoichiometric faces, and a rerun of most of its cases was still worse than predicting none. The calculated gaps of GaN and AlN are 3.15 and 5.61 eV, against a measured 3.43 (Liu et al., MRS Proceedings) and 6.02 (Physical Review B 82, 075208, 2010). So these values are this method's, and aren't known to be a real contact's.", "properties": {}}, "notes": ["on this polar face the barrier is rough, as the potential's slope in the semiconductor's middle is followed in a straight line to the face", "every interface is clean and at 0 K; the search lets the outer 3 to 4 Å of each crystal mix, which for a reactive metal can take up most or all of the contact, as that may be only 11 Å thick", "the search is short and can miss the lowest arrangement, and the barriers have no image lowering or band bending", "the k-mesh is shifted to leave out the zone's centre, so states at a band's very edge aren't sampled; a negative barrier means that the Fermi level lies in the band, and its size is rough", "VASP supplied the band edges' small steps from the k-mesh to the true extrema, and the spin–orbit shift", "in choosing the cells, any more or less N than a stoichiometric face has was priced at whichever end of the semiconductor's range of chemical potentials favours it least", "the search could add or remove outer atoms, so the element that meets the contact needn't be the one that usually ends this face"], "electron_barrier_eV": 1.44, "hole_barrier_eV": 1.71, "hse06_band_gap_eV": 3.15, "interface_energy_J_per_m2": 1.61, "interface_energy_with_no_reservoir_J_per_m2": 1.78, "values_are": "means over the cells", "cells_without_a_result": 0, "barrier_standard_error_eV": 0.19, "barrier_standard_error_is": "from the 0.27 eV by which such a contact's cells usually scatter", "chemical_potentials_against_the_elements_eV": {"Ga": -0.65, "N": -0.65, "Nb": -0.89, "Pd": -0.3}, "cells": [{"contact_face": "(112)", "contact_strains_percent": [0.1, -1.8], "area_angstrom2": 52.8, "formula": "Ga54N54Nb11Pd37", "electron_barrier_eV": 1.52, "hole_barrier_eV": 1.64, "interface_energy_J_per_m2": 1.58, "rough_electron_barrier_at_the_opposite_face_eV": 1.03, "k_mesh": [6, 4, 1], "largest_force_eV_per_angstrom": 0.077, "relaxation_settled": true, "thickest_mixed_layer_angstrom": 0.0, "contact_atoms": 48, "contact_atoms_over_3.6_angstrom_from_the_semiconductors": 32, "structure_from_the_learned_potential": {"lattice_angstrom": [[0.0, 5.523, 0.0], [-9.565, 0.0, 0.0], [1.354, -0.82, 37.366]], "species": ["Nb", "Pd", "Nb", "Pd", "Pd", "Pd", "Pd", "Pd", "Pd", "Pd", "Pd", "Pd", "Pd", "Pd", "Nb", "Nb", "N", "N", "N", "N", "N", "N", "Ga", "Ga", "Ga", "Ga", "Ga", "Ga", "N", "N", "N", "N", "N", "N", "Ga", "Ga", "Ga", "Ga", "Ga", "Ga", "N", "N", "N", "N", "N", "N", "Ga", "Ga", "Ga", "Ga", "Ga", "Ga", "N", "N", "N", "N", "N", "N", "Ga", "Ga", "Ga", "Ga", "Ga", "Ga", "N", "N", "N", "N", "N", "N", "Ga", "Ga", "Ga", "Ga", "Ga", "Ga", "N", "N", "N", "N", "N", "N", "Ga", "Ga", "Ga", "Ga", "Ga", "Ga", "N", "N", "N", "N", "N", "N", "Ga", "Ga", "Ga", "Ga", "Ga", "Ga", "N", "N", "N", "N", "N", "N", "Ga", "Ga", "Ga", "Ga", "Ga", "Ga", "N", "N", "N", "N", "N", "Ga", "Ga", "Ga", "Ga", "Ga", "Ga", "N", "Nb", "Pd", "Pd", "Pd", "Pd", "Pd", "Pd", "Pd", "Pd", "Pd", "Nb", "Pd", "Pd", "Nb", "Pd", "Pd", "Pd", "Pd", "Nb", "Nb", "Pd", "Pd", "Pd", "Pd", "Pd", "Pd", "Nb", "Nb", "Pd", "Pd", "Pd", "Pd"], "cartesian_positions_angstrom": [[-9.493, 3.621, -15.09], [-2.331, 2.261, -15.138], [-4.734, 3.677, -15.068], [-4.721, 0.872, -15.06], [-2.297, 5.028, -15.072], [-9.487, 0.939, -15.015], [-7.059, 2.232, -15.06], [-7.152, 5.005, -15.048], [-3.186, 3.632, -12.926], [-0.665, 5.054, -12.863], [-7.979, 3.508, -12.871], [-5.63, 5.043, -12.849], [-0.893, 2.249, -12.787], [-5.443, 2.248, -12.778], [-3.162, 0.707, -12.726], [-7.93, 0.891, -12.212], [-3.168, 0.115, -10.765], [-9.432, 0.028, -10.741], [-6.508, 0.039, -10.73], [-7.963, 2.597, -10.689], [-1.564, 2.768, -10.665], [-4.807, 2.757, -10.661], [-4.802, 4.627, -10.186], [-1.554, 4.624, -10.161], [-7.971, 4.456, -10.024], [-3.18, 1.95, -10.01], [-0.047, 1.844, -9.967], [-6.323, 1.847, -9.945], [-4.783, 4.622, -8.191], [-1.587, 4.621, -8.178], [-7.969, 4.562, -8.098], [-3.186, 1.864, -8.086], [-0.001, 1.832, -8.051], [-6.371, 1.832, -8.038], [-3.187, 0.007, -7.499], [-4.775, 2.794, -7.454], [-1.594, 2.79, -7.454], [-6.365, 5.5, -7.456], [-0.004, 5.504, -7.454], [-7.972, 2.739, -7.409], [-6.373, -0.008, -5.514], [-7.971, 2.757, -5.484], [-3.188, -0.0, -5.54], [-4.779, 2.772, -5.513], [-0.001, -0.007, -5.513], [-1.594, 2.77, -5.513], [-7.969, 4.602, -4.858], [-0.005, 1.838, -4.862], [-4.775, 4.606, -4.862], [-6.369, 1.838, -4.864], [-1.599, 4.606, -4.863], [-3.187, 1.841, -4.873], [-7.971, 4.602, -2.917], [0.0, 1.841, -2.917], [-4.783, 4.602, -2.917], [-6.377, 1.841, -2.917], [-1.594, 4.602, -2.917], [-3.188, 1.841, -2.917], [-6.377, 0.0, -2.277], [-7.971, 2.761, -2.277], [-3.188, 0.0, -2.277], [-4.783, 2.761, -2.277], [0.0, 0.0, -2.277], [-1.594, 2.761, -2.277], [-6.377, 0.0, -0.32], [-7.971, 2.761, -0.32], [-3.188, 0.0, -0.32], [-4.783, 2.761, -0.32], [0.0, 0.0, -0.32], [-1.594, 2.761, -0.32], [-7.971, 4.602, 0.32], [0.0, 1.841, 0.32], [-4.783, 4.602, 0.32], [-6.377, 1.841, 0.32], [-1.594, 4.602, 0.32], [-3.188, 1.841, 0.32], [-7.971, 4.602, 2.277], [0.0, 1.841, 2.277], [-4.783, 4.602, 2.277], [-6.377, 1.841, 2.277], [-1.594, 4.602, 2.277], [-3.188, 1.841, 2.277], [-6.377, 0.0, 2.917], [-7.971, 2.761, 2.917], [-3.188, 0.0, 2.917], [-4.783, 2.761, 2.917], [0.0, 0.0, 2.917], [-1.594, 2.761, 2.917], [-6.385, -0.002, 4.882], [-7.979, 2.763, 4.883], [-3.183, -0.003, 4.883], [-4.784, 2.76, 4.905], [-0.001, -0.0, 4.879], [-1.588, 2.762, 4.881], [-7.983, 4.601, 5.517], [-0.001, 1.834, 5.517], [-4.785, 4.624, 5.478], [-6.402, 1.834, 5.48], [-1.583, 4.6, 5.515], [-3.165, 1.835, 5.477], [-7.98, 4.605, 7.477], [-0.002, 1.836, 7.477], [-1.59, 4.601, 7.475], [-4.788, 4.61, 7.478], [-3.18, 1.836, 7.478], [-6.389, 1.834, 7.483], [-4.785, 2.756, 7.806], [-3.173, 5.512, 8.103], [-7.992, 2.773, 8.12], [-1.578, 2.769, 8.12], [-6.4, 5.511, 8.12], [-0.003, 0.005, 8.141], [-3.187, 5.516, 10.025], [-6.389, 5.514, 10.048], [-7.977, 2.768, 10.054], [-1.594, 2.759, 10.063], [-0.011, 0.002, 10.109], [-1.596, 4.591, 10.788], [-4.778, 4.751, 10.809], [-8.001, 4.589, 10.821], [-9.557, 1.841, 10.812], [-6.513, 1.772, 10.823], [-3.063, 1.757, 10.821], [-4.78, 2.77, 10.865], [-4.747, 2.808, 12.965], [-9.554, 2.865, 13.086], [-9.487, 0.082, 13.086], [-7.116, 4.213, 13.143], [-4.779, 0.086, 13.155], [-2.396, 4.178, 13.157], [-7.138, 1.516, 13.185], [-2.351, 1.447, 13.174], [-5.578, 4.202, 15.441], [-5.576, 1.434, 15.448], [-8.002, 0.036, 15.398], [-0.825, 4.215, 15.458], [-0.817, 1.436, 15.457], [-3.195, 0.064, 15.427], [-3.201, 2.828, 15.417], [-7.964, 2.822, 15.463], [-1.643, 0.066, 17.711], [-6.432, 0.063, 17.72], [-6.458, 2.834, 17.691], [-1.66, 2.819, 17.688], [-8.825, 1.443, 17.735], [-4.051, 1.449, 17.729], [-8.83, 4.208, 17.731], [-4.044, 4.202, 17.73], [-0.12, 2.836, 19.977], [-4.909, 2.832, 20.023], [-4.897, 0.05, 20.022], [-0.09, 0.076, 20.053], [-7.293, 4.223, 20.017], [-2.498, 4.214, 20.007], [-7.273, 1.44, 20.009], [-2.516, 1.44, 19.99]]}, "structure_relaxed_in_r2scan": {"lattice_angstrom": [[0.0, 5.523, 0.0], [-9.565, 0.0, 0.0], [1.379, -0.767, 37.241]], "species": ["Nb", "Pd", "Nb", "Pd", "Pd", "Pd", "Pd", "Pd", "Pd", "Pd", "Pd", "Pd", "Pd", "Pd", "Nb", "Nb", "N", "N", "N", "N", "N", "N", "Ga", "Ga", "Ga", "Ga", "Ga", "Ga", "N", "N", "N", "N", "N", "N", "Ga", "Ga", "Ga", "Ga", "Ga", "Ga", "N", "N", "N", "N", "N", "N", "Ga", "Ga", "Ga", "Ga", "Ga", "Ga", "N", "N", "N", "N", "N", "N", "Ga", "Ga", "Ga", "Ga", "Ga", "Ga", "N", "N", "N", "N", "N", "N", "Ga", "Ga", "Ga", "Ga", "Ga", "Ga", "N", "N", "N", "N", "N", "N", "Ga", "Ga", "Ga", "Ga", "Ga", "Ga", "N", "N", "N", "N", "N", "N", "Ga", "Ga", "Ga", "Ga", "Ga", "Ga", "N", "N", "N", "N", "N", "N", "Ga", "Ga", "Ga", "Ga", "Ga", "Ga", "N", "N", "N", "N", "N", "Ga", "Ga", "Ga", "Ga", "Ga", "Ga", "N", "Nb", "Pd", "Pd", "Pd", "Pd", "Pd", "Pd", "Pd", "Pd", "Pd", "Nb", "Pd", "Pd", "Nb", "Pd", "Pd", "Pd", "Pd", "Nb", "Nb", "Pd", "Pd", "Pd", "Pd", "Pd", "Pd", "Nb", "Nb", "Pd", "Pd", "Pd", "Pd"], "cartesian_positions_angstrom": [[-9.492, 3.586, -15.033], [-2.343, 2.214, -15.1], [-4.747, 3.6, -15.048], [-4.74, 0.839, -15.017], [-2.327, 4.983, -15.041], [-9.524, 0.901, -14.995], [-7.084, 2.2, -15.011], [-7.166, 4.971, -14.999], [-3.196, 3.589, -12.872], [-0.684, 5.004, -12.855], [-7.972, 3.474, -12.804], [-5.597, 4.981, -12.85], [-0.89, 2.24, -12.768], [-5.44, 2.214, -12.759], [-3.13, 0.705, -12.741], [-7.915, 0.775, -12.319], [-3.171, 0.108, -10.773], [-9.444, 0.022, -10.706], [-6.505, 0.03, -10.734], [-7.974, 2.641, -10.683], [-1.57, 2.761, -10.637], [-4.8, 2.762, -10.656], [-4.814, 4.633, -10.183], [-1.544, 4.623, -10.161], [-7.977, 4.475, -10.011], [-3.183, 1.943, -10.006], [-0.028, 1.838, -9.993], [-6.35, 1.85, -9.993], [-4.784, 4.623, -8.175], [-1.591, 4.621, -8.158], [-7.968, 4.573, -8.071], [-3.19, 1.858, -8.072], [0.003, 1.835, -8.047], [-6.376, 1.836, -8.054], [-3.188, 0.004, -7.494], [-4.784, 2.788, -7.469], [-1.591, 2.785, -7.466], [-6.366, 5.51, -7.463], [-0.006, 5.511, -7.459], [-7.971, 2.742, -7.419], [-6.373, -0.004, -5.509], [-7.97, 2.757, -5.481], [-3.189, -0.0, -5.528], [-4.782, 2.772, -5.513], [-0.001, -0.005, -5.506], [-1.595, 2.77, -5.51], [-7.97, 4.603, -4.865], [-0.006, 1.839, -4.868], [-4.778, 4.606, -4.868], [-6.37, 1.839, -4.868], [-1.598, 4.606, -4.868], [-3.188, 1.843, -4.879], [-7.971, 4.602, -2.917], [0.0, 1.841, -2.917], [-4.783, 4.602, -2.917], [-6.377, 1.841, -2.917], [-1.594, 4.602, -2.917], [-3.188, 1.841, -2.917], [-6.377, 0.0, -2.277], [-7.971, 2.761, -2.277], [-3.188, 0.0, -2.277], [-4.783, 2.761, -2.277], [0.0, 0.0, -2.277], [-1.594, 2.761, -2.277], [-6.377, 0.0, -0.32], [-7.971, 2.761, -0.32], [-3.188, 0.0, -0.32], [-4.783, 2.761, -0.32], [0.0, 0.0, -0.32], [-1.594, 2.761, -0.32], [-7.971, 4.602, 0.32], [0.0, 1.841, 0.32], [-4.783, 4.602, 0.32], [-6.377, 1.841, 0.32], [-1.594, 4.602, 0.32], [-3.188, 1.841, 0.32], [-7.971, 4.602, 2.277], [0.0, 1.841, 2.277], [-4.783, 4.602, 2.277], [-6.377, 1.841, 2.277], [-1.594, 4.602, 2.277], [-3.188, 1.841, 2.277], [-6.377, 0.0, 2.917], [-7.971, 2.761, 2.917], [-3.188, 0.0, 2.917], [-4.783, 2.761, 2.917], [0.0, 0.0, 2.917], [-1.594, 2.761, 2.917], [-6.376, -0.001, 4.868], [-7.97, 2.759, 4.867], [-3.186, -0.002, 4.87], [-4.781, 2.759, 4.862], [0.001, -0.002, 4.862], [-1.593, 2.759, 4.866], [-7.973, 4.602, 5.51], [0.001, 1.836, 5.511], [-4.782, 4.596, 5.51], [-6.373, 1.842, 5.513], [-1.588, 4.6, 5.51], [-3.189, 1.843, 5.512], [-7.977, 4.602, 7.454], [0.002, 1.831, 7.458], [-1.581, 4.597, 7.458], [-4.781, 4.589, 7.457], [-3.189, 1.844, 7.463], [-6.368, 1.844, 7.463], [-4.779, 2.757, 8.126], [-3.182, 5.515, 8.082], [-7.972, 2.76, 8.102], [-1.586, 2.755, 8.106], [-6.379, 5.517, 8.093], [0.004, -0.002, 8.123], [-3.178, 5.509, 10.007], [-6.381, 5.512, 10.02], [-7.972, 2.76, 10.036], [-1.583, 2.748, 10.057], [0.002, -0.002, 10.096], [-1.602, 4.593, 10.731], [-4.775, 4.626, 10.724], [-7.96, 4.589, 10.768], [-9.545, 1.848, 10.784], [-6.4, 1.815, 10.738], [-3.166, 1.799, 10.736], [-4.774, 2.75, 10.12], [-4.777, 2.834, 13.252], [-9.557, 2.851, 13.061], [-9.499, 0.076, 13.052], [-7.122, 4.206, 13.102], [-4.779, 0.085, 13.048], [-2.4, 4.182, 13.096], [-7.125, 1.502, 13.11], [-2.378, 1.478, 13.105], [-5.587, 4.227, 15.402], [-5.587, 1.436, 15.395], [-8.064, 0.059, 15.299], [-0.832, 4.218, 15.401], [-0.84, 1.455, 15.405], [-3.189, 0.076, 15.279], [-3.204, 2.843, 15.4], [-7.964, 2.823, 15.416], [-1.647, 0.068, 17.652], [-6.461, 0.07, 17.671], [-6.462, 2.834, 17.641], [-1.667, 2.832, 17.651], [-8.835, 1.446, 17.661], [-4.059, 1.442, 17.652], [-8.831, 4.214, 17.652], [-4.054, 4.222, 17.66], [-0.123, 2.846, 19.906], [-4.92, 2.839, 19.931], [-4.905, 0.071, 19.96], [-0.103, 0.075, 19.946], [-7.304, 4.226, 19.954], [-2.516, 4.221, 19.942], [-7.295, 1.454, 19.942], [-2.521, 1.447, 19.917]]}}, {"contact_face": "(001)", "contact_strains_percent": [0.1, -3.7], "area_angstrom2": 44.0, "formula": "Ga45N45Nb11Pd36", "electron_barrier_eV": 1.37, "hole_barrier_eV": 1.78, "interface_energy_J_per_m2": 1.64, "rough_electron_barrier_at_the_opposite_face_eV": 1.42, "k_mesh": [6, 4, 1], "largest_force_eV_per_angstrom": 0.071, "relaxation_settled": true, "thickest_mixed_layer_angstrom": 0.0, "contact_atoms": 47, "contact_atoms_over_3.6_angstrom_from_the_semiconductors": 36, "structure_from_the_learned_potential": {"lattice_angstrom": [[0.0, 5.523, 0.0], [-7.971, -2.761, 0.0], [1.098, -0.891, 39.923]], "species": ["Pd", "Pd", "Pd", "Pd", "Pd", "Pd", "Nb", "Nb", "Pd", "Pd", "Pd", "N", "N", "N", "N", "N", "Ga", "Ga", "Ga", "Ga", "Ga", "N", "N", "N", "N", "N", "Ga", "Ga", "Ga", "Ga", "Ga", "N", "N", "N", "N", "N", "Ga", "Ga", "Ga", "Ga", "Ga", "N", "N", "N", "N", "N", "Ga", "Ga", "Ga", "Ga", "Ga", "N", "N", "N", "N", "N", "Ga", "Ga", "Ga", "Ga", "Ga", "N", "N", "N", "N", "N", "Ga", "Ga", "Ga", "Ga", "Ga", "N", "N", "N", "N", "N", "Ga", "Ga", "Ga", "Ga", "Ga", "N", "N", "N", "N", "N", "Ga", "Ga", "Ga", "Ga", "Ga", "N", "N", "N", "N", "N", "Ga", "Ga", "Ga", "Ga", "Ga", "Pd", "Pd", "Pd", "Pd", "Pd", "Pd", "Pd", "Pd", "Pd", "Nb", "Nb", "Nb", "Pd", "Pd", "Pd", "Pd", "Pd", "Pd", "Pd", "Pd", "Pd", "Nb", "Nb", "Nb", "Pd", "Pd", "Pd", "Pd", "Pd", "Pd", "Pd", "Pd", "Pd", "Nb", "Nb", "Nb"], "cartesian_positions_angstrom": [[-4.547, -1.373, -14.843], [-4.545, 1.384, -14.806], [-1.911, 4.161, -14.76], [-1.911, 1.373, -14.732], [-7.205, 1.39, -14.711], [-7.206, -1.366, -14.712], [-6.018, 0.013, -12.694], [-0.325, 0.014, -12.689], [-3.386, -0.055, -12.73], [-5.602, 2.805, -12.705], [-0.783, 2.796, -12.692], [-6.335, 0.002, -10.698], [-0.031, -0.0, -10.692], [-4.818, 2.766, -10.675], [-1.553, 2.765, -10.672], [-3.174, -0.007, -10.627], [-3.185, 1.849, -10.164], [-7.975, -0.903, -10.027], [-6.36, 1.857, -10.025], [-4.726, -0.953, -10.029], [-1.635, 4.567, -10.026], [-3.186, 1.854, -8.144], [-7.957, -0.926, -8.095], [-6.385, 1.834, -8.094], [-4.782, -0.919, -8.086], [-1.59, 4.604, -8.086], [-3.186, 0.023, -7.471], [-4.769, 2.757, -7.465], [-1.603, 2.756, -7.466], [-0.001, 5.519, -7.445], [-6.37, -0.005, -7.445], [-6.376, 0.001, -5.502], [-3.187, 0.003, -5.516], [-4.78, 2.759, -5.513], [0.002, 0.001, -5.502], [-1.594, 2.759, -5.513], [-0.001, 1.843, -4.865], [-4.778, -0.921, -4.87], [-6.373, 1.843, -4.865], [-1.596, 4.602, -4.87], [-3.187, 1.84, -4.867], [0.0, 1.841, -2.917], [-4.783, -0.92, -2.917], [-6.377, 1.841, -2.917], [-1.594, 4.602, -2.917], [-3.188, 1.841, -2.917], [-6.377, 0.0, -2.277], [-3.188, 0.0, -2.277], [-4.783, 2.761, -2.277], [0.0, 0.0, -2.277], [-1.594, 2.761, -2.277], [-6.377, 0.0, -0.32], [-3.188, 0.0, -0.32], [-4.783, 2.761, -0.32], [0.0, 0.0, -0.32], [-1.594, 2.761, -0.32], [0.0, 1.841, 0.32], [-4.783, -0.92, 0.32], [-6.377, 1.841, 0.32], [-1.594, 4.602, 0.32], [-3.188, 1.841, 0.32], [0.0, 1.841, 2.277], [-4.783, -0.92, 2.277], [-6.377, 1.841, 2.277], [-1.594, 4.602, 2.277], [-3.188, 1.841, 2.277], [-6.377, 0.0, 2.917], [-3.188, 0.0, 2.917], [-4.783, 2.761, 2.917], [0.0, 0.0, 2.917], [-1.594, 2.761, 2.917], [-6.376, 0.0, 4.874], [-3.191, 0.0, 4.874], [-4.784, 2.762, 4.875], [-0.0, -0.001, 4.876], [-1.597, 2.759, 4.876], [0.001, 1.843, 5.501], [-4.783, -0.921, 5.505], [-6.376, 1.84, 5.506], [-1.597, 4.603, 5.5], [-3.192, 1.84, 5.507], [-1.602, 4.604, 7.461], [-7.969, -0.919, 7.462], [-4.785, -0.923, 7.468], [-3.194, 1.839, 7.471], [-6.375, 1.839, 7.471], [-0.005, 0.0, 8.073], [-1.594, 2.762, 8.074], [-3.196, -0.002, 8.094], [-6.374, -0.002, 8.094], [-4.785, 2.766, 8.102], [-0.009, 5.52, 10.037], [-1.594, 2.76, 10.04], [-3.196, -0.007, 10.069], [-6.377, -0.007, 10.069], [-4.787, 2.764, 10.077], [-7.974, -0.925, 10.716], [-1.598, 4.598, 10.718], [-6.402, 1.848, 10.714], [-3.172, 1.847, 10.716], [-4.786, -0.919, 10.808], [-0.806, 0.465, 12.939], [-0.79, 3.227, 12.938], [-3.471, 0.521, 12.96], [-6.093, 0.523, 12.957], [-6.112, 3.298, 12.952], [-3.458, 3.296, 12.95], [-2.122, 1.881, 14.906], [-7.448, 1.879, 14.906], [-4.784, -0.876, 14.933], [-4.782, 1.872, 14.928], [-7.44, -0.883, 14.973], [-2.125, 4.64, 14.973], [-6.112, 0.501, 16.99], [-3.455, 3.257, 16.989], [-0.797, 0.498, 16.991], [-6.112, 3.258, 16.989], [-3.454, 0.503, 16.992], [-0.798, 3.258, 16.992], [-7.442, -0.882, 19.04], [-4.785, 1.879, 19.044], [-2.128, 4.639, 19.037], [-2.125, 1.879, 19.051], [-7.44, 1.878, 19.045], [-4.785, -0.884, 19.044], [-0.795, 3.263, 21.091], [-6.115, 3.258, 21.091], [-3.456, 0.493, 21.083], [-0.794, 0.493, 21.088], [-6.117, 0.498, 21.091], [-3.456, 3.262, 21.088], [-2.115, 1.869, 23.121], [-7.432, 1.882, 23.168], [-4.807, -0.88, 23.139], [-4.776, 1.871, 23.122], [-2.121, 4.641, 23.163], [-7.457, -0.885, 23.162]]}, "structure_relaxed_in_r2scan": {"lattice_angstrom": [[0.0, 5.523, 0.0], [-7.971, -2.761, 0.0], [1.074, -0.919, 39.864]], "species": ["Pd", "Pd", "Pd", "Pd", "Pd", "Pd", "Nb", "Nb", "Pd", "Pd", "Pd", "N", "N", "N", "N", "N", "Ga", "Ga", "Ga", "Ga", "Ga", "N", "N", "N", "N", "N", "Ga", "Ga", "Ga", "Ga", "Ga", "N", "N", "N", "N", "N", "Ga", "Ga", "Ga", "Ga", "Ga", "N", "N", "N", "N", "N", "Ga", "Ga", "Ga", "Ga", "Ga", "N", "N", "N", "N", "N", "Ga", "Ga", "Ga", "Ga", "Ga", "N", "N", "N", "N", "N", "Ga", "Ga", "Ga", "Ga", "Ga", "N", "N", "N", "N", "N", "Ga", "Ga", "Ga", "Ga", "Ga", "N", "N", "N", "N", "N", "Ga", "Ga", "Ga", "Ga", "Ga", "N", "N", "N", "N", "N", "Ga", "Ga", "Ga", "Ga", "Ga", "Pd", "Pd", "Pd", "Pd", "Pd", "Pd", "Pd", "Pd", "Pd", "Nb", "Nb", "Nb", "Pd", "Pd", "Pd", "Pd", "Pd", "Pd", "Pd", "Pd", "Pd", "Nb", "Nb", "Nb", "Pd", "Pd", "Pd", "Pd", "Pd", "Pd", "Pd", "Pd", "Pd", "Nb", "Nb", "Nb"], "cartesian_positions_angstrom": [[-4.526, -1.362, -14.827], [-4.525, 1.4, -14.797], [-1.891, 4.174, -14.756], [-1.892, 1.39, -14.731], [-7.185, 1.406, -14.669], [-7.185, -1.347, -14.673], [-5.971, 0.022, -12.718], [-0.355, 0.023, -12.732], [-3.343, -0.032, -12.697], [-5.604, 2.815, -12.691], [-0.752, 2.805, -12.676], [-6.33, -0.0, -10.72], [-0.051, -0.002, -10.724], [-4.835, 2.774, -10.672], [-1.55, 2.77, -10.672], [-3.19, 0.001, -10.608], [-3.192, 1.862, -10.157], [-7.971, -0.909, -10.043], [-6.382, 1.854, -10.04], [-4.74, -0.947, -10.018], [-1.641, 4.574, -10.026], [-3.191, 1.856, -8.138], [-7.958, -0.931, -8.098], [-6.394, 1.83, -8.097], [-4.789, -0.921, -8.072], [-1.593, 4.603, -8.079], [-3.19, 0.022, -7.471], [-4.778, 2.754, -7.467], [-1.603, 2.755, -7.47], [-0.004, 5.517, -7.445], [-6.378, -0.006, -7.443], [-6.379, -0.0, -5.499], [-3.189, 0.003, -5.513], [-4.784, 2.757, -5.511], [-0.0, -0.0, -5.5], [-1.595, 2.758, -5.514], [-0.003, 1.841, -4.865], [-4.781, -0.922, -4.872], [-6.376, 1.841, -4.865], [-1.598, 4.6, -4.872], [-3.189, 1.84, -4.869], [0.0, 1.841, -2.917], [-4.783, -0.92, -2.917], [-6.377, 1.841, -2.917], [-1.594, 4.602, -2.917], [-3.188, 1.841, -2.917], [-6.377, 0.0, -2.277], [-3.188, 0.0, -2.277], [-4.783, 2.761, -2.277], [0.0, 0.0, -2.277], [-1.594, 2.761, -2.277], [-6.377, 0.0, -0.32], [-3.188, 0.0, -0.32], [-4.783, 2.761, -0.32], [0.0, 0.0, -0.32], [-1.594, 2.761, -0.32], [0.0, 1.841, 0.32], [-4.783, -0.92, 0.32], [-6.377, 1.841, 0.32], [-1.594, 4.602, 0.32], [-3.188, 1.841, 0.32], [0.0, 1.841, 2.277], [-4.783, -0.92, 2.277], [-6.377, 1.841, 2.277], [-1.594, 4.602, 2.277], [-3.188, 1.841, 2.277], [-6.377, 0.0, 2.917], [-3.188, 0.0, 2.917], [-4.783, 2.761, 2.917], [0.0, 0.0, 2.917], [-1.594, 2.761, 2.917], [-6.376, 0.007, 4.872], [-3.188, 0.008, 4.872], [-4.782, 2.768, 4.875], [-0.0, 0.007, 4.875], [-1.594, 2.768, 4.875], [0.002, 1.85, 5.507], [-4.782, -0.912, 5.507], [-6.376, 1.847, 5.51], [-1.596, 4.61, 5.508], [-3.188, 1.847, 5.512], [-1.599, 4.617, 7.467], [-7.966, -0.905, 7.464], [-4.781, -0.904, 7.461], [-3.186, 1.852, 7.472], [-6.377, 1.852, 7.468], [-0.003, 0.015, 8.094], [-1.588, 2.776, 8.098], [-3.193, 0.011, 8.112], [-6.371, 0.011, 8.109], [-4.782, 2.782, 8.099], [-0.004, 5.531, 10.047], [-1.585, 2.771, 10.055], [-3.192, 0.005, 10.082], [-6.371, 0.002, 10.073], [-4.783, 2.781, 10.047], [-7.963, -0.917, 10.766], [-1.594, 4.611, 10.756], [-6.383, 1.865, 10.732], [-3.182, 1.872, 10.736], [-4.785, -0.92, 10.817], [-0.811, 0.401, 12.956], [-0.793, 3.16, 12.957], [-3.476, 0.511, 12.936], [-6.098, 0.506, 12.938], [-6.113, 3.286, 12.951], [-3.464, 3.29, 12.951], [-2.144, 1.853, 14.904], [-7.434, 1.852, 14.903], [-4.785, -0.886, 14.936], [-4.786, 1.859, 14.884], [-7.446, -0.902, 14.953], [-2.125, 4.614, 14.956], [-6.114, 0.483, 16.979], [-3.458, 3.238, 16.982], [-0.8, 0.48, 16.971], [-6.114, 3.239, 16.979], [-3.457, 0.483, 16.978], [-0.802, 3.24, 16.965], [-7.445, -0.895, 19.008], [-4.784, 1.863, 19.014], [-2.128, 4.623, 19.006], [-2.129, 1.862, 19.025], [-7.442, 1.867, 19.024], [-4.788, -0.899, 19.023], [-0.799, 3.25, 21.058], [-6.116, 3.247, 21.051], [-3.456, 0.481, 21.056], [-0.798, 0.484, 21.053], [-6.118, 0.486, 21.05], [-3.455, 3.246, 21.058], [-2.115, 1.858, 23.1], [-7.422, 1.874, 23.127], [-4.815, -0.892, 23.105], [-4.769, 1.862, 23.083], [-2.124, 4.629, 23.139], [-7.462, -0.893, 23.109]]}}], "notes_on_the_results": {"notes": ["the search could add or remove atoms at the chemical potentials given, as if from a reservoir, and the interface energy includes what that gained; had the two crystals been their only source, with pure elements left over, the same cells would give 1.78 J/m², or less if those elements reacted in turn"]}, "run_times": ["structure search with the learned potential PET-MAD, 2 runs (137 to 156 atoms): 574 to 956 s each on 16 vCPUs (AMD EPYC).", "r²SCAN relaxation in our DFT code, 2 runs (137 to 156 atoms): 326 to 478 s each on 16 vCPUs (AMD EPYC).", "r²SCAN single point in our DFT code (156 atoms): 1,102 s on 16 vCPUs (AMD EPYC).", "r²SCAN single point in our DFT code (137 atoms): 238 s on 16 vCPUs (AMD EPYC)."]}